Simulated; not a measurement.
{"formula": "Na2MgSiO4", "space_group": "Pna2_1", "property": "electric field gradients and quadrupole couplings", "method": {"name": "r²SCAN", "program": "dft", "known_error": "In our tests on 74 crystals, 83 quadrupole couplings of various elements lay typically 10% from the measured ones, and within 25% four times in five, though small ones can be far off."}, "notes": ["The gradients are for atoms at rest. Vzz is the tensor's principal value of largest size. A coupling is the size of eQVzz/h, for the isotope's tabulated quadrupole moment Q (Stone, IAEA, INDC(NDS)-0833, 2021). A site's number counts its element's sites in the structure's order.", "The remaining notes are on the crystal's structure and ground state.", "The gap in r²SCAN is typically 20 to 30% too narrow, by our tests."], "caution": "Some of these results are doubtful; see the notes after them.", "structure": {"cell": {"a": 10.91, "b": 5.267, "c": 7.038}, "sites": [["Na", "4a", 0.0892, 0.237, 0], ["Na", "4a", 0.1572, 0.7088, 0.2461], ["Mg", "4a", 0.1577, 0.6979, 0.75], ["Si", "4a", 0.0939, 0.194, 0.498], ["O", "4a", 0.0526, 0.7473, 0.9696], ["O", "4a", 0.111, 0.8875, 0.5273], ["O", "4a", 0.1444, 0.338, 0.6884], ["O", "4a", 0.1707, 0.2778, 0.3074]], "relaxed_in": "r²SCAN", "starting_structure": "a measured one from the Crystallography Open Database"}, "values": {"sites": {"Na1": {"Vzz_1e21_V_per_m2": 1.44, "asymmetry": 0.74, "Vzz_axis": "at 76° to its shortest bond (to O)", "isotope": "23Na", "quadrupole_coupling_size_MHz": 3.62, "highest_NQR_line_MHz": 1.97}, "Na2": {"Vzz_1e21_V_per_m2": -0.86, "asymmetry": 0.36, "Vzz_axis": "at 29° to its shortest bond (to O)", "isotope": "23Na", "quadrupole_coupling_size_MHz": 2.17, "highest_NQR_line_MHz": 1.11}, "Mg": {"Vzz_1e21_V_per_m2": -0.4, "asymmetry": 0.72, "isotope": "25Mg", "quadrupole_coupling_size_MHz": 1.91, "highest_NQR_line_MHz": 0.528}, "Si": {"Vzz_1e21_V_per_m2": 0.28, "asymmetry": 0.83}, "O1": {"Vzz_1e21_V_per_m2": 4.63, "asymmetry": 0.22, "isotope": "17O", "quadrupole_coupling_size_MHz": 2.87, "highest_NQR_line_MHz": 0.851}, "O2": {"Vzz_1e21_V_per_m2": 4.43, "asymmetry": 0.11, "isotope": "17O", "quadrupole_coupling_size_MHz": 2.75, "highest_NQR_line_MHz": 0.822}, "O3": {"Vzz_1e21_V_per_m2": 4.74, "asymmetry": 0.16, "isotope": "17O", "quadrupole_coupling_size_MHz": 2.94, "highest_NQR_line_MHz": 0.877}, "O4": {"Vzz_1e21_V_per_m2": 4.62, "asymmetry": 0.14, "isotope": "17O", "quadrupole_coupling_size_MHz": 2.86, "highest_NQR_line_MHz": 0.855}}}, "ground_state": {"method": "r²SCAN", "program": "dft", "energy_above_hull_meV_per_atom": 0, "magnetic_order": "none"}, "notes_on_the_results": {"notes": ["Where the asymmetry is near 1, Vzz's sign and axis say little."]}, "run_times": {"this_property": ["r²SCAN single point with electric field gradients (32 atoms, 108 k-points): 14 s on 16 vCPUs (AMD EPYC)."]}}